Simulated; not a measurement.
{"formula": "PbB4O7", "space_group": "Pmn2_1", "property": "point defect", "of": {"defect": "Bi on Pb's site"}, "method": {"name": "HSE06 supercell at one k-point, with the atoms held where r²SCAN left them after a search in PBEsol, and corrected for its size", "program": "VASP 6.6.1, with our DFT code for the band gap and the permittivities, and pydefect 0.10.1 for the correction"}, "notes": ["Charges from +1 to −1 were calculated, in a supercell of 120 atoms whose images lie 9.6 Å apart. There, at one mean-value k-point, away from Γ, VASP relaxed twelve defect structures with PBEsol, and then, with r²SCAN, the best at each charge that the defect held. A relaxation stops, often at its first step in the second functional, once it is predicted to gain under 4 meV more in the first or 8 meV in the second, and that gain is counted. One that runs out of steps may have up to 50 meV left. The size correction (after Kumagai and Oba) uses a static permittivity of 12 to 22 by axis.", "Spin–orbit coupling is left out, and could move a level in the 6p shell of Bi by half an eV or more, though hardly one in its 6s shell.", "In such a compound of Pb, HSE06's gap may be too wide as well as too narrow, and the levels' depths err with it.", "The remaining notes are on the crystal's structure and ground state.", "The gap in r²SCAN is typically 20 to 30% too narrow, by our tests.", "With spin–orbit coupling a gap in r²SCAN is usually too narrow, so it needn't be nearer the real one than the gap without."], "values": {"host_band_gap_eV": 5.63, "stable_charges": [1, 0, -1], "further_charges_may_be_stable": true, "transition_levels": [{"charges": "+1/0", "above_valence_band_eV": 4.16, "below_conduction_band_eV": 1.46}, {"charges": "0/-1", "above_valence_band_eV": 4.89, "below_conduction_band_eV": 0.74}]}, "structure": {"cell": {"a": 10.858, "b": 4.46, "c": 4.249}, "sites": [["Pb", "2a", 0, 0.1962, 0], ["B", "4b", 0.1221, 0.6741, 0.4926], ["B", "4b", 0.2485, 0.8233, 0.9653], ["O", "2a", 0, 0.7641, 0.3852], ["O", "4b", 0.1367, 0.7304, 0.8245], ["O", "4b", 0.1446, 0.3609, 0.419], ["O", "4b", 0.2194, 0.872, 0.3197]], "relaxed_in": "r²SCAN", "starting_structure": "a measured one from the Crystallography Open Database"}, "ground_state": {"method": "r²SCAN", "program": "our DFT code", "energy_above_hull_meV_per_atom": 0, "magnetic_order": "none"}, "notes_on_the_results": {"notes": ["VASP then ran HSE06 on three of the defect's structures and on the perfect cell, with the atoms held. Those are the states that were stable in r²SCAN or might become so, and the hybrid hasn't tested any other charge. The valence-band top is the perfect cell's highest level, moved by r²SCAN's step from its k-point to the true top, and the gap of 5.6 eV is HSE06's by our DFT code. These values leave out spin–orbit coupling, which narrows the ground state's gap by 0.58 eV.", "As the Fermi level rises through the gap, the defect's charge goes from +1 to 0, then −1. (+1/0) lies 4.16 eV above the valence-band top and 1.46 eV below the conduction-band bottom. (0/−1) lies 4.89 eV above the valence-band top and 0.74 eV below the conduction-band bottom.", "Counting from the valence-band top, the study from r²SCAN's energies, in the same gap, has (+1/0) at 4.28 eV; (0/−1) at 4.99 eV.", "At a charge of +1, it has 10 O at 2.29 to 3.10 Å, where Pb had 10 O at 2.48 to 3.02 Å. At a charge of 0, with one unpaired electron and 80% of the atoms' spin on one Bi, it has 10 O at 2.39 to 3.11 Å, where Pb had 10 O at 2.48 to 3.02 Å. At a charge of −1, with two unpaired electrons and 80% of the atoms' spin on one Bi, it has 15 O at 2.63 to 3.18 Å and 2 B at 3.15 Å, where Pb had 15 O at 2.48 to 3.25 Å and 2 B at 3.17 Å.", "No charge more positive than +1 was calculated, so this Bi was never pentavalent, and a level may be missing low in the gap. Each charge's spin was chosen at a k-point that splits degenerate levels, and in PBEsol unless another came close there, so a higher one may be the true one. Only the nearest neighbours are listed, so longer bonds may be left out."], "on_the_method": {"known_error": "Twenty donors' levels were 0.13 eV from measured ones on average, but the eight deeper than 0.1 eV were 0.3 off and the worst 1.2."}}, "run_times": {"this_property": ["Our DFT code, r²SCAN single point (24 atoms, 60 k-points): 11 s on 4 vCPUs (AMD EPYC).", "Our DFT code, HSE06 single point with band energies (24 atoms, 36 k-points, bands at 3 k-points): 42 s on 16 vCPUs (AMD EPYC).", "Our DFT code, r²SCAN single point with band energies (24 atoms, 147 k-points, bands at 4 k-points): 23 s on 4 vCPUs (Intel Xeon).", "Our DFT code, r²SCAN DFPT Γ-point phonons, permittivity and Born charges with their ground state (24 atoms, 60 k-points, further k-points of its own for the field's response): 50 s on 16 vCPUs (AMD EPYC).", "pydefect, finite-size charge corrections, 13 runs: 1 to 3 s each on 4 vCPUs (AMD EPYC), summing to 18 s.", "Its runs, timed or not, include those on the perfect crystal, and the semilocal search for the defect's structures."]}}